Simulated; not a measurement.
{"formula": "La5InS4", "space_group": "I4/m", "property": "band gap", "method": {"name": "HSE06, without phonons or spin–orbit coupling, but for the values that name the coupling", "program": "dft", "known_error": "In our tests HSE06 closed several narrow gaps, of up to 0.3 eV, and an optical one of 0.75 eV. A zero can also be false where the real crystal has a lower symmetry."}, "notes": ["The calculation keeps the crystal's symmetry, so it could miss a gap that needs orbitals or charges to order, or atoms to pair."], "values": {"band_gap_eV": 0.0, "band_gap_with_spin_orbit_eV": 0.0}, "structure": {"cell": {"a": 9.518, "c": 6.005}, "sites": [["La", "2a", 0, 0, 0], ["La", "8h", 0.1881, 0.3945, 0], ["In", "2b", 0, 0, 0.5], ["S", "8h", 0.1044, 0.6989, 0]], "relaxed_in": "r²SCAN+rVV10", "starting_structure": "a guess, made by putting other elements into a known structure and scaling its cell"}, "ground_state": {"method": "r²SCAN+rVV10", "program": "dft", "energy_above_hull_meV_per_atom": 74, "band_gap_eV": 0.0, "magnetic_order": "none"}, "notes_on_the_results": {"notes": ["When HSE06 is made self-consistent with spin–orbit coupling, there is still no gap."]}, "run_times": {"this_property": ["HSE06 single point with band energies (10 atoms, 81 k-points, bands at 6 k-points): 27 s on 16 vCPUs (AMD EPYC).", "r²SCAN+SOC single point with band energies (10 atoms, 96 k-points, with a search for the band edges over many further k-points): 33 s on 16 vCPUs (AMD EPYC).", "HSE06+SOC single point with band energies (10 atoms, 81 k-points, bands at 3 k-points): 2.2 min on 32 vCPUs (AMD EPYC).", "r²SCAN single point, 2 runs (10 atoms): 7 s (32 k-points) and 28 s (320 k-points) on 4 vCPUs (AMD EPYC).", "r²SCAN single point with band energies (10 atoms, 160 k-points, bands at 112 k-points): 14 s on 16 vCPUs (AMD EPYC).", "Together these used 91 vCPU-minutes."]}}